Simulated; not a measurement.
{"material": "amorphous SiO₂/largely crystalline HfO₂ with an oxide layer of 50% Mg and 50% Sc, at 10.9×10¹⁴ cations/cm²", "family": "thinner and thicker dipole layers between amorphous silica and largely crystalline hafnia", "design": {"dopant": "Sc", "codopant": "Mg", "share": 50, "cations": 12}, "added_cations_1e14_per_cm2": {"Mg": 5.44, "Sc": 5.44}, "method": "Learned potentials made this structure. NEP89 quenched the two films, and PET-MAD relaxed them, and then, with every mass set to 25 u, melted the middle of the stack at 5000 K, held it at 3200 K for 4.5 ps, cooled it to 1400 K in 9 ps and then to 100 K, and relaxed it. r²SCAN at 500 eV (PAW, Γ point, dipole correction) then relaxed it for up to 12 steps, towards 0.12 eV/Å. Atoms tagged 0 stayed where the potentials put them, and those tagged 2 moved as one body. The undoped stacks' and crystalline oxides' values were calculated beforehand in the DFT code, with the same PAW files. A threshold shift is the vacuum step of a blank, which is the same stack with a layer of HfO₂, less this stack's. The blank's layer has as many cations as this one. What HSE06 adds to the blank is taken from a blank with eight. No cell was tested for whether bonds still join the silica to the hafnia.", "check_against_measurements": "At this dose the method failed its check. With La, Al and Y, mean shifts from the blank were 0.37 V off, where predicting no shift gives 0.29, though the three came out in the measured order. From the stack with no layer, which wasn't the check's zero, they were 0.20 V off. The measured values were interpolated or scaled from other doses, and the other elements and quantities are unchecked at this one. Measured with Mg alone, in other stacks: −0.2 V (Ritzenthaler et al., ICICDT 2015) and −0.5 V (Sato et al., VLSI Symposium 2008), both at unknown doses. Measured with Sc alone, in other stacks: −0.05 V for a whole film of its oxide, with fixed charge taken out (Adachi et al., ECS Transactions 11(4), 157, 2007).", "limits": "There is no silicon channel, gate metal or fixed charge, and the layer was put at the interface by hand. The potentials have no explicit long-range electrostatics. PET-MAD's energies favour large dipoles more than r²SCAN's do, so it probably exaggerates differences between layers. The slab's free faces can set its gap. The melt's height is fixed by an assumed volume for each oxide, which the added thickness mostly repeats.", "note": "This is one small glass. Its step scatters from glass to glass by 0.6 to 1.2 V, depending on the layer, so only the mean of many is a prediction. A state's shares are as the DFT code divides it among the atoms, and another division would give other shares.", "zero_of_the_shifts": "The blank only adds HfO₂ to HfO₂, which should shift nothing, yet its vacuum step lies 0.41 ± 0.05 V from that of the stack with no layer, for an unknown cause. So the zero of these shifts is unsure by about that much, and those from the blank were mostly more negative than the measured ones.", "threshold_shift_of_all_cells_V": {"mean": -0.558, "standard_error": 0.078, "cells": 127, "mean_from_the_stack_with_no_layer": -0.146}, "r2SCAN": {"vacuum_step_hafnia_less_silica_eV": -3.008, "slab_gap_eV": 2.682, "highest_filled_state_shares": {"O": 0.95, "Si": 0.04, "Hf": 0.0, "Mg": 0.01, "Sc": 0.0}, "lowest_empty_state_shares": {"O": 0.4, "Si": 0.0, "Hf": 0.6, "Mg": 0.0, "Sc": 0.0}, "threshold_shift_V": 1.655, "largest_force_left_eV_per_angstrom": 0.117, "dopants": {"Mg": {"effective_coordination_number": 3.84, "oxygen_bond_angstrom": 2.019, "share_of_its_oxygens_on_Si": 0.48, "share_of_its_oxygens_on_Hf": 0.38}, "Sc": {"effective_coordination_number": 4.98, "oxygen_bond_angstrom": 2.083, "share_of_its_oxygens_on_Si": 0.4, "share_of_its_oxygens_on_Hf": 0.4}}, "Si_O_Si_bridges": 40, "oxygens_on_one_Si": 16, "O_O_bonds": 0}, "structure_from_the_learned_potentials": {"cell_angstrom": [10.5, 10.5, 29.0], "elements": "O O O O Si Si O Si Si Si Si O O Si O O O O Si O O O Si O O O Si Si O Si Si Si Si O O O O Si O O O Si O Si O O O O Si O O O O O O Si Si O Si O O O O O Si O O O O Si O O Hf O O O O O O O O O O O O O O Hf O Hf O Hf O O Hf O O O O O Hf Hf O Hf O O O O O Hf O Hf Hf Hf O Hf O Hf O Hf O O O O O O Hf Hf Hf O Hf O O O Hf Hf Hf O O O O Hf Hf O Mg O Mg O Sc O Mg O O O O Sc Sc O Sc Sc Sc O O O O Mg O Mg O Mg O", "tags": "111001101011111101001001001001000101011101111011100000110100111010100101112111121122211222112212121121212222222112221212121211122212112121121112111111111111111111111111111", "positions_angstrom": [[1.813, 3.885, 10.953], [5.518, 7.784, 12.696], [7.577, 2.904, 16.762], [1.158, 9.436, 7.116], [10.282, 9.322, 7.922], [9.262, 5.783, 13.325], [1.926, 1.13, 9.353], [3.871, 9.848, 6.43], [7.293, 4.565, 16.657], [7.702, 5.45, 6.382], [3.345, 0.459, 9.182], [4.23, 6.723, 10.735], [1.147, 6.33, 10.608], [1.05, 7.125, 12.002], [7.236, 9.431, 13.773], [8.86, 5.421, 11.81], [6.388, 6.367, 6.182], [3.65, 10.35, 13.389], [8.786, 3.986, 8.775], [4.925, 8.612, 6.26], [10.291, 4.448, 9.205], [4.45, 1.598, 8.752], [5.206, 7.167, 6.943], [10.002, 10.478, 13.932], [5.641, 7.363, 8.508], [8.546, 9.056, 5.342], [6.722, 7.845, 13.798], [4.771, 2.083, 7.238], [7.656, 3.997, 5.647], [1.241, 4.886, 9.813], [1.164, 9.407, 5.504], [3.706, 4.853, 7.838], [9.131, 0.048, 5.745], [4.846, 4.905, 9.005], [3.899, 6.18, 6.903], [7.954, 3.652, 10.106], [9.299, 10.493, 7.375], [7.488, 4.754, 11.223], [7.953, 1.499, 13.349], [0.042, 8.384, 11.874], [9.624, 7.906, 7.462], [0.052, 9.787, 11.044], [8.234, 7.099, 13.742], [9.458, 1.033, 12.828], [3.928, 10.257, 10.574], [0.422, 7.996, 5.096], [1.289, 0.04, 11.756], [6.761, 6.012, 10.481], [5.405, 6.276, 9.687], [3.931, 3.467, 7.007], [6.352, 2.299, 7.106], [4.395, 0.877, 6.195], [0.125, 0.099, 5.039], [2.744, 9.601, 5.245], [9.263, 0.233, 11.408], [4.154, 0.509, 11.982], [9.46, 7.758, 5.826], [2.553, 7.696, 12.487], [7.792, 2.586, 6.453], [8.871, 6.288, 5.606], [2.423, 7.964, 18.326], [6.561, 4.151, 12.332], [0.318, 6.359, 13.256], [8.246, 1.367, 5.463], [6.699, 0.455, 13.534], [8.867, 2.793, 7.664], [3.388, 1.949, 11.901], [2.251, 5.004, 8.537], [7.91, 5.144, 7.987], [4.101, 7.043, 12.31], [3.472, 9.816, 8.018], [0.004, 9.394, 9.5], [3.328, 2.605, 18.417], [6.949, 4.881, 18.244], [1.458, 9.505, 23.959], [5.29, 9.542, 19.988], [2.519, 6.088, 20.246], [10.407, 2.236, 19.795], [0.032, 9.376, 20.035], [6.7, 6.006, 23.961], [7.607, 0.8, 18.283], [10.31, 7.558, 18.068], [1.772, 7.754, 22.142], [9.515, 9.51, 23.909], [9.512, 6.014, 23.916], [5.048, 1.42, 18.872], [4.516, 3.225, 13.996], [5.553, 0.757, 23.53], [4.302, 4.264, 21.949], [8.144, 6.01, 22.439], [10.389, 2.324, 16.336], [6.314, 7.77, 20.042], [4.302, 0.757, 21.944], [7.028, 4.259, 22.146], [8.922, 6.044, 18.556], [7.027, 0.758, 22.145], [5.198, 6.135, 20.177], [4.258, 6.017, 23.907], [7.746, 5.96, 20.359], [2.437, 2.4, 20.293], [5.556, 4.258, 23.533], [6.559, 0.698, 20.042], [7.026, 7.759, 22.148], [6.244, 4.425, 20.06], [1.775, 0.757, 22.142], [9.554, 0.758, 21.955], [9.514, 2.508, 23.91], [6.701, 9.509, 23.961], [1.773, 4.261, 22.136], [2.89, 9.506, 22.425], [4.259, 9.509, 23.899], [1.076, 0.575, 19.835], [3.824, 9.512, 18.613], [0.31, 0.756, 23.536], [9.554, 4.261, 21.956], [5.552, 7.758, 23.534], [2.406, 0.62, 18.156], [0.31, 4.257, 23.537], [4.013, 5.719, 13.236], [0.308, 7.755, 23.54], [2.594, 9.566, 20.309], [1.456, 6.003, 23.96], [7.796, 9.538, 20.32], [1.457, 2.51, 23.953], [7.246, 2.598, 20.345], [4.565, 4.132, 18.868], [9.281, 2.236, 17.931], [2.893, 6.008, 22.428], [8.142, 9.508, 22.438], [4.26, 2.509, 23.898], [0.78, 4.095, 19.933], [6.701, 2.508, 23.957], [1.982, 4.128, 18.351], [6.109, 4.628, 15.574], [8.145, 2.508, 22.436], [1.067, 7.684, 19.887], [2.892, 2.51, 22.424], [6.003, 1.102, 14.874], [1.887, 1.157, 14.884], [9.555, 7.755, 21.956], [3.12, 6.011, 16.621], [3.691, 6.023, 18.599], [5.982, 1.365, 16.927], [4.302, 7.757, 21.946], [6.479, 3.343, 13.997], [5.189, 10.005, 17.037], [9.401, 8.958, 14.953], [4.956, 7.7, 18.274], [3.267, 3.852, 12.537], [10.299, 0.392, 18.066], [1.527, 1.913, 11.055], [0.945, 8.96, 15.518], [10.491, 5.982, 20.022], [8.508, 5.63, 16.576], [9.641, 4.141, 18.568], [1.637, 10.04, 13.775], [0.406, 3.182, 14.526], [10.473, 2.281, 12.727], [9.022, 9.34, 18.439], [6.479, 8.398, 16.823], [3.979, 4.872, 15.112], [4.239, 2.335, 16.584], [8.271, 9.243, 16.513], [7.579, 7.715, 18.482], [2.133, 4.082, 14.243], [0.957, 0.514, 16.45], [6.056, 7.478, 15.201], [1.492, 7.456, 16.643], [9.314, 4.489, 14.267], [3.79, 1.545, 14.683], [5.773, 0.654, 12.245]]}, "structure_after_r2SCAN": {"cell_angstrom": [10.5, 10.5, 29.0], "elements": "O O O O Si Si O Si Si Si Si O O Si O O O O Si O O O Si O O O Si Si O Si Si Si Si O O O O Si O O O Si O Si O O O O Si O O O O O O Si Si O Si O O O O O Si O O O O Si O O Hf O O O O O O O O O O O O O O Hf O Hf O Hf O O Hf O O O O O Hf Hf O Hf O O O O O Hf O Hf Hf Hf O Hf O Hf O Hf O O O O O O Hf Hf Hf O Hf O O O Hf Hf Hf O O O O Hf Hf O Mg O Mg O Sc O Mg O O O O Sc Sc O Sc Sc Sc O O O O Mg O Mg O Mg O", "tags": "111001101011111101001001001001000101011101111011100000110100111010100101112111121122211222112212121121212222222112221212121211122212112121121112111111111111111111111111111", "positions_angstrom": [[1.807, 3.834, 10.931], [5.456, 7.726, 12.668], [7.466, 2.783, 16.736], [1.158, 9.436, 7.116], [10.282, 9.322, 7.922], [9.241, 5.707, 13.331], [1.908, 1.124, 9.338], [3.871, 9.848, 6.43], [7.176, 4.442, 16.629], [7.702, 5.45, 6.382], [3.329, 0.46, 9.16], [4.188, 6.694, 10.701], [1.118, 6.276, 10.626], [1.008, 7.069, 12.01], [7.175, 9.334, 13.754], [8.841, 5.371, 11.815], [6.388, 6.367, 6.182], [3.556, 10.236, 13.374], [8.786, 3.986, 8.775], [4.925, 8.612, 6.26], [10.289, 4.423, 9.212], [4.45, 1.598, 8.752], [5.206, 7.167, 6.943], [9.905, 10.424, 13.941], [5.641, 7.363, 8.508], [8.546, 9.056, 5.342], [6.663, 7.746, 13.761], [4.771, 2.083, 7.238], [7.656, 3.997, 5.647], [1.238, 4.854, 9.8], [1.164, 9.407, 5.504], [3.706, 4.853, 7.838], [9.131, 0.048, 5.745], [4.855, 4.895, 8.999], [3.899, 6.18, 6.903], [7.944, 3.64, 10.101], [9.299, 10.493, 7.375], [7.462, 4.735, 11.208], [7.853, 1.418, 13.339], [-0.006, 8.327, 11.899], [9.624, 7.906, 7.462], [-0.024, 9.717, 11.043], [8.185, 7.013, 13.745], [9.36, 0.96, 12.815], [3.868, 10.205, 10.548], [0.422, 7.996, 5.096], [1.2, -0.005, 11.752], [6.744, 6.014, 10.496], [5.399, 6.272, 9.675], [3.931, 3.467, 7.007], [6.352, 2.299, 7.106], [4.395, 0.877, 6.195], [0.125, 0.099, 5.039], [2.744, 9.601, 5.245], [9.167, 0.128, 11.417], [4.064, 0.407, 11.974], [9.46, 7.758, 5.826], [2.506, 7.643, 12.484], [7.792, 2.586, 6.453], [8.871, 6.288, 5.606], [2.291, 7.817, 18.288], [6.526, 4.138, 12.317], [0.285, 6.313, 13.272], [8.246, 1.367, 5.463], [6.616, 0.351, 13.516], [8.867, 2.793, 7.664], [3.296, 1.848, 11.939], [2.251, 5.004, 8.537], [7.91, 5.144, 7.987], [4.045, 6.983, 12.274], [3.472, 9.816, 8.018], [-0.016, 9.347, 9.505], [3.21, 2.461, 18.372], [6.826, 4.758, 18.213], [1.275, 9.365, 23.918], [5.156, 9.41, 19.948], [2.376, 5.958, 20.22], [10.29, 2.099, 19.749], [-0.1, 9.248, 20.014], [6.518, 5.867, 23.921], [7.489, 0.66, 18.237], [10.177, 7.436, 18.049], [1.59, 7.615, 22.101], [9.333, 9.37, 23.868], [9.329, 5.874, 23.875], [4.926, 1.319, 18.848], [4.462, 3.134, 13.96], [5.37, 0.617, 23.489], [4.12, 4.124, 21.908], [7.962, 5.87, 22.399], [10.303, 2.227, 16.324], [6.167, 7.628, 19.991], [4.12, 0.617, 21.903], [6.845, 4.119, 22.105], [8.794, 5.911, 18.525], [6.844, 0.618, 22.105], [5.057, 5.986, 20.151], [4.076, 5.877, 23.866], [7.601, 5.824, 20.322], [2.306, 2.258, 20.249], [5.374, 4.119, 23.492], [6.44, 0.563, 19.981], [6.844, 7.619, 22.107], [6.108, 4.286, 20.015], [1.593, 0.617, 22.101], [9.372, 0.618, 21.915], [9.332, 2.368, 23.87], [6.519, 9.369, 23.921], [1.59, 4.121, 22.095], [2.708, 9.366, 22.385], [4.077, 9.37, 23.858], [0.954, 0.437, 19.775], [3.696, 9.359, 18.571], [0.127, 0.617, 23.496], [9.371, 4.121, 21.916], [5.369, 7.618, 23.493], [2.299, 0.479, 18.107], [0.128, 4.118, 23.496], [3.952, 5.648, 13.182], [0.125, 7.616, 23.499], [2.461, 9.426, 20.27], [1.274, 5.863, 23.919], [7.653, 9.392, 20.286], [1.274, 2.37, 23.912], [7.125, 2.46, 20.31], [4.452, 3.982, 18.826], [9.176, 2.108, 17.881], [2.71, 5.868, 22.388], [7.96, 9.369, 22.397], [4.077, 2.369, 23.857], [0.654, 3.97, 19.888], [6.518, 2.368, 23.916], [1.893, 4.034, 18.335], [5.994, 4.517, 15.557], [7.962, 2.368, 22.395], [0.93, 7.554, 19.843], [2.709, 2.37, 22.383], [5.908, 0.96, 14.864], [1.77, 1.081, 14.839], [9.372, 7.615, 21.915], [3.015, 5.888, 16.582], [3.543, 5.856, 18.566], [5.854, 1.247, 16.885], [4.119, 7.617, 21.905], [6.41, 3.274, 13.944], [5.076, 9.878, 17.035], [9.289, 8.865, 14.903], [4.827, 7.55, 18.245], [3.255, 3.772, 12.463], [10.185, 0.255, 18.021], [1.442, 1.865, 11.027], [0.834, 8.873, 15.488], [10.351, 5.851, 20.005], [8.388, 5.508, 16.552], [9.538, 4.014, 18.531], [1.538, 9.941, 13.735], [0.386, 3.054, 14.494], [10.368, 2.21, 12.69], [8.893, 9.209, 18.399], [6.357, 8.26, 16.783], [3.871, 4.773, 15.054], [4.11, 2.2, 16.54], [8.153, 9.1, 16.476], [7.452, 7.586, 18.446], [2.094, 3.978, 14.182], [0.835, 0.39, 16.39], [5.968, 7.358, 15.145], [1.375, 7.341, 16.586], [9.32, 4.42, 14.275], [3.665, 1.475, 14.617], [5.681, 0.555, 12.241]]}, "run_times": ["melt and quench of 2 cells with the learned potential PET-MAD, 64 runs (171 atoms): 2,186 to 6,576 s each on 4 vCPUs (AMD EPYC, Intel Xeon).", "r²SCAN relaxation, 127 runs (171 atoms): 106 to 808 s each on 16 vCPUs (AMD EPYC, Intel Xeon).", "HSE06 single point, 4 runs (171 atoms): 643 to 748 s each on 16 vCPUs (AMD EPYC)."]}